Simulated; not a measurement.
{"formula": "Sc2Al", "space_group": "P6_3/mmc", "property": "surface energy and work function", "of": {"face": "(0 0 0 1)", "termination": "half a plane of Sc, with ScAl at 1.54 Å beneath it as cut"}, "method": {"name": "r²SCAN on a slab", "program": "dft", "known_error": "In our r²SCAN tests on four faces of Fe and Ni, work functions were 0.25 to 1.0 eV too low, and Fe's mean surface energy matched measurement; other magnets' are untested."}, "notes": ["The slab was started in the crystal's magnetic order, and no other was tried at the face.", "The surface stress is rough: in our test on one face of a metal, it went from 0.8 to 1.9 N/m with the mesh and the thickness.", "The moments are sizes, for each element's outermost atoms, however deep those lie. Each is within a sphere whose radius is about 0.4 of its atom's shortest bond, so a change in that bond at the face changes the value by that alone.", "The cut leaves half of one plane on each side, and a face that ends in a whole plane can have very different values.", "The cut breaks 24.1 Sc–Al (3.08 to 3.22 Å) and 19.3 Sc–Sc (3.08 to 3.22 Å) bonds per nm², for the two new faces together.", "The slab is bare and stoichiometric. A learned potential (PET-OMat) chose its cut and starting positions, from which r²SCAN relaxed it. A reconstruction may have been missed, and no other thickness was tried."], "caution": "The crystal's structure or ground state is in some doubt; see the notes after the results.", "structure": {"cell": {"a": 4.891, "c": 6.167}, "sites": [["Sc", "2a", 0, 0, 0], ["Sc", "2c", "1/3", "2/3", 0.25], ["Al", "2d", "1/3", "2/3", 0.75]], "relaxed_in": "r²SCAN", "starting_structure": "a calculated one from the Materials Project", "slab": {"atoms": 24, "thickness_A": 12.3, "surface_cell": {"a": 4.89, "b": 8.47, "gamma": 90.0}}}, "values": {"surface_energy_J_per_m2": 1.55, "work_function_eV": 2.98, "tensile_surface_stress_averaged_over_directions_N_per_m": 0.6, "outer_atoms_move_out_from_slab_middle_A": {"Sc": -0.13}, "moment_within_spheres_of_topmost_atoms_μB": {"Sc": 0.56}, "their_moment_within_spheres_in_the_crystal_μB": {"Sc": 0.32}}, "ground_state": {"method": "r²SCAN", "program": "dft", "energy_above_hull_meV_per_atom": 0, "magnetic_order": "ferromagnetic", "kind_of_order_is_decided_in_this_method": false}, "notes_on_the_results": {"notes": ["Another cut of this face gives 1.48 J/m², as the mean of its two sides.", "The remaining notes are on the crystal's structure and ground state.", "The magnetic order is undecided, since the lowest states are too close to rank with confidence. DFT often gives a metal weak moments that the real one lacks, so this one's may not be real."]}, "run_times": {"this_property": ["The learned potential PET-OMat, first guess at the structure, which DFT may not use (6 atoms): 10 s on 4 vCPUs (AMD EPYC).", "The learned potential PET-OMat, screening and relaxations of candidate slabs, 3 runs (at most 96 atoms): from 21 s (1 face) to 2.9 min (13 faces) on 16 vCPUs, summing to 3.7 min.", "r²SCAN relaxation in a fixed cell, 6 runs (spin-polarised, cell with vacuum): from 22 s (12 atoms, 64 k-points, 4 steps) to 2.8 min (36 atoms, 24 k-points, 5 steps) on 16 vCPUs (AMD EPYC), summing to 7.5 min.", "r²SCAN single point, 3 runs (spin-polarised): from 29 s (6 atoms, 1,584 k-points) to 13 min (30 atoms, 63 k-points, cell with vacuum) on 4 vCPUs, summing to 15 min.", "r²SCAN single point, 7 runs (spin-polarised): from 27 s (12 atoms, 144 k-points, cell with vacuum) to 2.1 min (36 atoms, 54 k-points, cell with vacuum) on 16 vCPUs (AMD EPYC), summing to 6.8 min.", "Together these used 5.8 vCPU-hours.", "These runs were for 5 cuts of its faces together."]}}